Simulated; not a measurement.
{"formula": "Na2Eu2Ti3O10", "space_group": "I4/mmm", "property": "Bader charges", "method": {"name": "r²SCAN, with Bader's analysis of the density", "program": "our DFT code", "known_error": "In our tests on over 100 crystals, our DFT code's and VASP's mean charges of an element differed by 0.01 e in the median, and by about 0.3 e at most, in perchlorates, where our DFT code's match a calculation with all the electrons."}, "notes": ["Sites are numbered by element in the order of the structure's list, and are given only where an element's atoms differ by 0.05 e or more.", "A Bader charge is not an oxidation state: in a salt it's usually smaller, and in an alloy it also counts how the atoms share the space.", "Our own script averages the atoms' charges, and gives any maximum of the density on a bond between two like atoms of a non-metal or metalloid to those atoms.", "Electrons between the atoms, as in an electride, count as an atom's unless the density has a maximum there.", "The remaining notes are on the crystal's structure and ground state.", "r²SCAN can make the volume of a compound of divalent Eu 5% too small. It also binds trivalent Eu too weakly, by about 0.6 eV for each Eu atom beyond its usual error, in our test against measurement.", "r²SCAN can choose the wrong magnetic order in a metal."], "caution": "The crystal's structure or ground state is in some doubt; see the notes after the results.", "structure": {"cell": {"a": 3.82, "c": 28.251}, "sites": [["Na", "4e", 0, 0, 0.2885], ["Eu", "4e", 0, 0, 0.4248], ["Ti", "2a", 0, 0, 0], ["Ti", "4e", 0, 0, 0.1463], ["O", "4c", 0, 0.5, 0], ["O", "4e", 0, 0, 0.0674], ["O", "4e", 0, 0, 0.208], ["O", "8g", 0, 0.5, 0.1317]], "relaxed_in": "r²SCAN", "starting_structure": "a calculated one from the Materials Project"}, "values": {"mean_charges_e": {"Na": 0.89, "Eu": 2.06, "Ti": 2.31, "O": -1.28}, "charges_of_unlike_sites_e": {"O1": -1.29, "O2": -1.3, "O3": -1.24, "O4": -1.29}, "mean_basin_volumes_Å3": {"Na": 9.2, "Eu": 15.2, "Ti": 6.7, "O": 13.7}}, "ground_state": {"method": "r²SCAN", "program": "our DFT code", "energy_above_hull_meV_per_atom": 59, "magnetic_order": "ferromagnetic", "kind_of_order_is_decided_in_this_method": false}, "notes_on_the_results": {"notes": ["The remaining notes are on the crystal's structure and ground state.", "Its Eu has a moment of about 6 μB, which marks it as trivalent, or nearly so. The real trivalent ion has no moment in its ground state, since its orbital moment, which is left out here, cancels its spin. r²SCAN also puts its one empty majority-spin 4f level at or just above the Fermi level, which closes any real gap or makes it far too narrow.", "The magnetic order is undecided, since the lowest states are too close to rank with confidence.", "r²SCAN puts europium's filled 4f states too high, which often closes a gap, and then makes its magnetic order unreliable. In that functional the crystal's electrons nearly fill whole bands, so the real one may well be a semiconductor."]}, "run_times": {"this_property": ["Our DFT code, r²SCAN single point with Bader charges (17 atoms, 484 k-points, spin-polarised): 57 s on 16 vCPUs (AMD EPYC)."]}}